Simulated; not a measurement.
{"formula": "VRhPt14", "space_group": "P4/mmm", "property": "Bader charges", "method": {"name": "r²SCAN, with Bader's analysis of the density", "program": "our DFT code", "known_error": "In our tests on over 100 crystals, our DFT code's and VASP's mean charges of an element differed by 0.01 e in the median, and by about 0.3 e at most, in perchlorates, where our DFT code's match a calculation with all the electrons."}, "notes": ["Sites are numbered by element in the order of the structure's list, and are given only where an element's atoms differ by 0.05 e or more.", "A Bader charge is not an oxidation state: in a salt it's usually smaller, and in an alloy it also counts how the atoms share the space.", "Our own script averages the atoms' charges, and gives any maximum of the density on a bond between two like atoms of a non-metal or metalloid to those atoms.", "Electrons between the atoms, as in an electride, count as an atom's unless the density has a maximum there.", "The values leave out spin–orbit coupling.", "The remaining notes are on the crystal's structure and ground state.", "r²SCAN can give a metal moments that are too large, or that the real one lacks, and can choose the wrong order."], "values": {"mean_charges_e": {"V": 1.45, "Rh": 0.3, "Pt": -0.12}, "charges_of_unlike_sites_e": {"Pt1": -0.02, "Pt2": -0.08, "Pt3": -0.04, "Pt4": -0.21, "Pt5": -0.14}, "mean_basin_volumes_Å3": {"V": 9.0, "Rh": 13.2, "Pt": 15.6}}, "structure": {"cell": {"a": 5.533, "c": 7.876}, "sites": [["V", "1a", 0, 0, 0], ["Rh", "1c", 0.5, 0.5, 0], ["Pt", "1b", 0, 0, 0.5], ["Pt", "1d", 0.5, 0.5, 0.5], ["Pt", "2e", 0, 0.5, 0.5], ["Pt", "2f", 0, 0.5, 0], ["Pt", "8r", 0.2481, 0.2481, 0.2429]], "relaxed_in": "r²SCAN", "starting_structure": "a calculated one from the Alexandria database"}, "ground_state": {"method": "r²SCAN", "program": "our DFT code", "energy_above_hull_meV_per_atom": 16, "magnetic_order": "ferrimagnetic"}, "run_times": {"this_property": ["Our DFT code, r²SCAN single point with Bader charges (16 atoms, 864 k-points, spin-polarised): 2.8 min on 16 vCPUs (Intel Xeon)."]}}